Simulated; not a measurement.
{"formula": "CsBi(SeO4)2", "space_group": "R-3", "property": "relaxed structure and formation energy", "method": {"name": "r²SCAN", "program": "dft", "known_error": "On oxides and halides in our tests, it missed measured formation enthalpies by 0.07 eV per atom and volumes by 1% on average. Its competing phases and elements may have used any of our builds. Put on one zero, their energies agreed within 0.13 meV per atom in nine of ten, but about one magnetic run in fifty ended in another state."}, "notes": ["A learned potential took the relaxation's first steps, and DFT finished it. No distortion of lower symmetry was looked for, except any that an order of spins or orbitals brings, so the crystal may be unstable against one.", "The values with spin–orbit coupling rest on a further run, with no atom moved. All the others leave it out. In our tests on four compounds of Pb, formation energies lay 0.12 eV per atom below measured enthalpies on average without the coupling, and 0.03 below with it.", "The hull is built from a list of measured and predicted phases of these elements, in the same method. Most of those were relaxed by a learned potential and then loosely by DFT, which in a few left the potential's cell as it was.", "Without spin–orbit coupling, which lowers free atoms of Tl, Pb, Bi and Po, the cohesive energy is too high.", "A label such as O1 counts that element's sites, in the structure's order.", "The formation energy is relative to bcc Cs, rhombohedral Bi, trigonal Se and O₂ molecules.", "Our list of phases has no other structure of this formula, so none was compared.", "With spin–orbit coupling a gap in r²SCAN is usually too narrow, so it needn't be nearer the real one than the gap without."], "values": {"formation_energy_eV_per_atom": -1.115, "energy_above_hull_meV_per_atom": 0, "cohesive_energy_eV_per_atom": 3.68, "band_gap_eV": 3.87, "gap_is_direct": false, "least_direct_gap_eV": 3.94, "density_g_per_cm3": 4.7, "volume_Å3_per_atom": 18.5, "magnetic_order": "none", "formation_energy_with_spin_orbit_eV_per_atom": -1.066, "band_gap_with_spin_orbit_eV": 3.42, "least_direct_gap_with_spin_orbit_eV": 3.5, "dimensions_of_bonding": 3, "is_polar": false, "nearest_neighbours_Å": {"Se–O": 1.62, "Bi–O": 2.35, "Cs–O": 3.21}, "neighbours": {"Cs": "12 O (6 at 3.21 and 6 at 3.63 Å)", "Bi": "6 O at 2.35 Å [BiO₆ octahedron]", "Se": "4 O (1 at 1.62 and 3 at 1.66 Å) [SeO₄ tetrahedron]", "O1": "1 Se at 1.62 Å and 3 Cs at 3.21 Å", "O2": "1 Se at 1.66 Å, 1 Bi at 2.35 Å (Se–O–Bi 131°) and 1 Cs at 3.63 Å"}, "shortest_distances_of_other_pairs_Å": {"Cs–Se": 3.98}, "lowest_mixture_of_other_formulas": [{"formula": "Bi2O(SeO4)2", "space_group": "P-1", "share_of_atoms": 0.542, "formation_energy_eV_per_atom": -0.986, "structure_is_by_analogy": true}, {"formula": "Cs2Se2O7", "space_group": "C2/c", "share_of_atoms": 0.458, "formation_energy_eV_per_atom": -1.216, "structure_is_by_analogy": true}], "energy_above_that_mixture_meV_per_atom": -24}, "structure": {"cell": {"a": 5.341, "c": 26.951}, "sites": [["Cs", "3a", 0, 0, 0], ["Bi", "3b", 0, 0, 0.5], ["Se", "6c", 0, 0, 0.24], ["O", "6c", 0, 0, 0.3], ["O", "18f", 0.0027, 0.2931, 0.2187]], "relaxed_in": "r²SCAN", "before_relaxation": {"source": "a calculated one from the Alexandria database", "space_group": "R-3", "cell": {"a": 5.443, "c": 27.808}, "sites": [["Cs", "3a", 0, 0, 0], ["Bi", "3b", 0, 0, 0.5], ["Se", "6c", 0, 0, 0.2384], ["O", "6c", 0, 0, 0.2977], ["O", "18f", 0.0108, 0.2972, 0.2177]]}}, "notes_on_the_results": {"notes": ["Through its 6 O, Bi shares corners with 6 Se. Through its 4 O, Se shares corners with 3 Bi. That count leaves out Cs.", "The relaxed crystal is itself among the listed phases, one from Alexandria.", "No moments survive from a start with parallel spins.", "The band gap is indirect, from a point near k = (0, 0.27, 0.32) to the zone-boundary point k = (0, 0, 1.5). The least direct gap lies at the zone-boundary point k = (0, 0, 1.5). Here k is in the reciprocal axes of the conventional cell.", "Without spin–orbit coupling, a wide gap in r²SCAN of an oxide of Bi is typically within about 10% of the measured edge of absorption."]}, "run_times": {"relaxation_and_ground_state": ["The learned potential PET-MAD, first guess at the structure, which DFT may not use (12 atoms): 14 s on 4 vCPUs (Intel Xeon).", "r²SCAN single point, 3 runs (12 atoms): from 5 s (32 k-points) to 14 s (196 k-points) on 4 vCPUs, summing to 29 s.", "r²SCAN relaxation (12 atoms, 49 k-points, 6 steps): 20 s on 4 vCPUs (AMD EPYC).", "r²SCAN single point with band energies, 2 runs (12 atoms, 49 k-points): 8 s (bands at 18 k-points) and 9 s (bands at 47 k-points) on 4 vCPUs.", "r²SCAN+SOC single point with band energies, 2 runs (12 atoms, 32 k-points): 6 s (with a search for the band edges over many further k-points) and 7 s (bands at 10 k-points) on 16 vCPUs (AMD EPYC).", "Together these used 8.8 vCPU-minutes."]}}